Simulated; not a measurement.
{"formula": "La2Ti2O5Se2", "space_group": "C2/m", "property": "band gap under pressure", "method": {"name": "r²SCAN, from cells of slightly less and more volume with the shape and atoms relaxed, at 0 K", "program": "dft", "known_error": "In our tests of r²SCAN on nine mostly stiff crystals without moments, the gap's dE/d ln V was on average 1.0 eV from the measured one and its dE/dP 7 meV per GPa, though a soft crystal's error per GPa can be many times that."}, "structure": {"cell": {"a": 5.594, "b": 5.588, "c": 12.422, "beta": 102.67}, "sites": [["La", "4i", 0.3429, 0, 0.6853], ["Ti", "4i", 0.0549, 0, 0.1478], ["O", "2a", 0, 0, 0], ["O", "8j", 0.1499, 0.246, 0.8184], ["Se", "4i", 0.2013, 0, 0.4019]], "relaxed_in": "r²SCAN", "starting_structure": "a calculated one from the Alexandria database"}, "values": {"gap_slope_with_pressure_meV_per_GPa": -73.3, "gap_slope_with_log_volume_eV": 5.65, "least_direct_gap_slope_with_log_volume_eV": 5.66, "hydrostatic_bulk_modulus_GPa": 77.1}, "ground_state": {"method": "r²SCAN", "program": "dft", "energy_above_hull_meV_per_atom": 42, "band_gap_eV": 0.95, "magnetic_order": "none"}, "notes_on_the_results": {"notes": ["With 2% less and more volume (steps of 0.02 in ln V), and the shape and atoms relaxed, the pressure changes by +1.71 and −1.38 GPa, which is a bulk modulus of 77.1 GPa. Each 1% of volume changes a by 0.25%, b by 0.22% and c by 0.50%, and the angles too.", "The r²SCAN gap changes by −115 meV when squeezed and by +111 meV when stretched, so dE/d ln V is 5.65 eV and dE/dP is −73.3 meV per GPa.", "The gap stays direct, so the least direct gap has nearly the same slope.", "The remaining notes are on the crystal's structure and ground state.", "At its size, the gap in r²SCAN is typically 20 to 40% too narrow, by our tests, and can be under half the real one."]}, "run_times": {"this_property": ["r²SCAN relaxation in a fixed cell, 9 runs (11 atoms, 256 k-points): from 12 s (1 step) to 27 s (6 steps) on 16 vCPUs (AMD EPYC), summing to 3.0 min.", "r²SCAN single point with band energies, 3 runs (11 atoms): from 14 s (48 k-points, bands at 50 k-points) to 19 s (120 k-points, bands at 47 k-points) on 4 vCPUs (AMD EPYC), summing to 52 s.", "Together these used 52 vCPU-minutes."]}}